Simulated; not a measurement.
{"formula": "Y2WMnSi2C", "space_group": "Cm", "property": "orbital make-up of the electronic states", "method": {"name": "r²SCAN, with Löwdin's projections of the states", "program": "our DFT code", "known_error": "In our tests on 61 crystals, our DFT code and VASP agreed within 0.05 eV on a centre and 1 point on a share nine times in ten, but another choice of orbitals often changes a share by 10 to 60% of itself, and typically moves a centre by 0.1 eV, or by 0.3 for an early metal's d and 0.7 for a metal's p."}, "notes": ["Our DFT code projects the states on free atoms' orbitals, made orthogonal by Löwdin's method, and our own script averages over energy, so counts and shares are approximate.", "A shell's centre is the mean energy of the middle 80% of its filled states, over all its element's atoms, and its marks are the means around their 10% and 90% points. Its count includes its share of the bonds, so a formally empty shell has one too.", "Energies are from the Fermi level, and states are counted down to −12 eV, or −17 for Y 4d, W 5d, Si 3p and C 2p. A shell may have gaps between its marks, so its centre is a mean and needn't be a level. Weight in a distant band can pull a mark far out, and the centre too.", "Densities of states are of both spins, and are converged to about 5%, except beside narrow peaks and in dips. Those at the Fermi level are averaged over about 0.1 eV, so beside a steep edge they take in its tail.", "The rest of the states lies in shells that aren't named, such as most elements' outer s, or in no orbital, as between the atoms. Most metals' empty p shells aren't projected on, so their neighbours' counts and shares take in part of that weight.", "The d shell of Y is wide enough to take in part of the neighbours' states, so its weight in the filled states and at the Fermi level can be too high.", "These states are calculated without spin–orbit coupling, which would split W 5d.", "The remaining notes are on the crystal's structure and ground state.", "r²SCAN can give a metal moments that are too large, or that the real one lacks, and can choose the wrong order."], "structure": {"cell": {"a": 10.824, "b": 3.843, "c": 7.037, "beta": 125.9}, "sites": [["Y", "2a", 0, 0, 0], ["Y", "2a", 0.1422, 0, 0.5889], ["W", "2a", 0.3661, 0, 0.2136], ["Mn", "2a", 0.7756, 0, 0.3741], ["Si", "2a", 0.4271, 0, 0.6169], ["Si", "2a", 0.705, 0, 0.9628], ["C", "2a", 0.5739, 0, 0.2957]], "relaxed_in": "r²SCAN", "starting_structure": "a calculated one from the Open Quantum Materials Database"}, "values": {"filled_shells": {"Y 4d": {"electrons_per_atom": 2.1, "centre_eV": null, "lower_mark_eV": null, "upper_mark_eV": -0.5}, "W 5d": {"electrons_per_atom": 5.1, "centre_eV": -2.91, "lower_mark_eV": -6.1, "upper_mark_eV": -0.8}, "Mn 3d": {"electrons_per_atom": 5.8, "centre_eV": -2.46, "lower_mark_eV": -4.4, "upper_mark_eV": -0.8}, "Si 3p": {"electrons_per_atom": 3.0, "centre_eV": -3.28, "lower_mark_eV": -5.8, "upper_mark_eV": -1.3}, "C 2p": {"electrons_per_atom": 3.3, "centre_eV": -3.61, "lower_mark_eV": -4.9, "upper_mark_eV": -1.7}}, "states_at_the_fermi_level_per_eV_per_atom": 0.43, "mean_states_per_eV_per_atom_in_ranges_from_the_fermi_level": {"−1.5 to 0 eV": 0.53, "−0.3 to 0 eV": 0.35, "0 to 0.3 eV": 0.4, "0 to 1.5 eV": 0.52}, "shares_at_the_fermi_level_percent": {"Y 4d": 37, "Mn 3d": 22, "W 5d": 21, "Si 3p": 10, "C 2p": 3, "the rest": 7}, "states_at_the_fermi_level_per_eV_per_atom_of_its_element": {"Y 4d": 0.55, "W 5d": 0.62, "Mn 3d": 0.66, "Si 3p": 0.15, "C 2p": 0.091}}, "ground_state": {"method": "r²SCAN", "program": "our DFT code", "energy_above_hull_meV_per_atom": 27, "magnetic_order": "antiferromagnetic"}, "notes_on_the_results": {"notes": ["Part of Y 4d lies far down, among the s bands, which pull its lower mark down to −8.3 eV, and can pull its centre too, which comes out at −2.85 eV, so neither is given as a value.", "Within 1.5 eV of the Fermi level the density of states, per eV and atom and averaged over about 0.1 eV, is highest (0.89) at −1.25 eV. Within 1.5 eV of the Fermi level it is lowest (0.31) at −0.20 eV."]}, "run_times": {"this_property": ["Our DFT code, r²SCAN single point with density of states (14 atoms, 300 k-points, 1,944-point k-mesh for the density of states, spin-polarised): 2.5 min on 16 vCPUs (AMD EPYC)."]}}